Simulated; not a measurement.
{"title": "La dissolved in θ-TaN", "series": ["Guests in θ-TaN, on the Ta site", "La in conducting nitrides, on a metal's site"], "method": "Plane-wave PAW DFT in our DFT code, in a neutral periodic cell of the ideal crystal, of fixed size, at 0 K, with no zero-point energy or spin–orbit coupling. The learned potential PET-OMat-S 1.0 proposed starting structures, and gives none of the values. r²SCAN relaxed them with quicker settings: a 2×2×2 k-mesh, a smearing of 0.2 eV, coarser grids, larger cores for a host's late metals, and plane waves that fade out around 390 eV. r²SCAN's energies are single points at those structures, on a 6×6×6 mesh (interpolated from a coarser one) with that cutoff at 510 eV and a search for lower electronic and magnetic states, and are extrapolated from a smearing of 0.1 eV to none. PBEsol, RPBE and optB86b-vdW gave single points on the coarse mesh, with spin only where r²SCAN has moments and with those structures stretched to each one's own lattice, and take r²SCAN's correction for the mesh. Tantalum has 13 valence electrons.", "definitions": "A solution energy is that of putting one guest atom in the crystal, and is positive where that costs energy. The guest comes from double hexagonal close-packed La. A removed host atom goes to a reservoir at either of two limits. Each is where the host meets that pure element (body-centred cubic Ta; N₂ gas) or, if that comes first, where the other element's vacancies cost nothing. Each method has its own limits, which are named as in r²SCAN. These are outer bounds, which ignore antisites, the host's other compounds and any that the guest would form. A relaxation volume is by how much the defect would swell the crystal at a fixed shape (which the bulk modulus also assumes), from the cell's pressure. The strain energy is roughly what that swelling would take off the solution energy, and hasn't been taken off. A route's highest saddle includes the making of any vacancy, and so is its activation energy in equilibrium, along its easiest direction. Routes and sites that aren't listed aren't compared, and may be lower.", "known_errors": "These solution energies haven't been checked against measurements. In compounds, activation energies were on average 51% off the measured ones, and 9 of 10 were too high. That misses our mark for the values. In tests, a final mesh 1.6 times as dense moved 9 solution energies by 0.03 eV on average (0.9% of their size, and 0.06 eV at most). Cells of twice the size moved 15 solution energies by 0.05 eV on average (1.4% of their size, and 0.19 eV at most). VASP in our DFT code's place moved 9 solution energies by 0.01 eV on average (0.3% of their size, and 0.03 eV at most).", "doubts": ["Some of these results are doubtful; see the notes after them."], "host": {"name": "θ-TaN", "structure": "WC type", "space_group": "P-6m2 (187)", "r²SCAN lattice constants, Å": [2.936, 2.936, 2.885], "r²SCAN bulk modulus, GPa": 357, "supercell": "128 sites, at least 11.54 Å from their images", "formation energy, eV per atom": {"r²SCAN": -1.33, "PBEsol": -1.33, "RPBE": -0.94, "optB86b-vdW": -1.33}, "r²SCAN mean Bader charges, e": {"Ta": 1.66, "N": -1.66}, "r²SCAN chemical potentials, in eV from the pure elements'": {"Ta-rich": {"Ta": 0.0, "N": -2.65}, "N-rich": {"Ta": -2.65, "N": 0.0}}}, "sites": {"on the Ta site": {"solution energy, eV": {"against pure Ta": {"r²SCAN": 4.92, "PBEsol": 4.67, "RPBE": 4.44, "optB86b-vdW": 4.55}, "Ta-rich": {"r²SCAN": 4.92, "PBEsol": 4.67, "RPBE": 4.44, "optB86b-vdW": 4.55}, "N-rich": {"r²SCAN": 2.26, "PBEsol": 2.0, "RPBE": 2.55, "optB86b-vdW": 1.88}}, "agreement": "r²SCAN, PBEsol, RPBE and optB86b-vdW put its value against pure Ta from 4.44 to 4.92 eV, a spread of 10% of r²SCAN's value.", "in r²SCAN": {"guest's nearest atoms' distances, Å": {"N": [2.39, 2.39, 2.39, 2.39, 2.39, 2.39], "Ta": [2.92, 2.92, 2.99, 2.99, 3.0, 3.0, 3.0, 3.0]}, "guest's Bader charge, e": 1.31, "guest's Bader volume, Å³": 15.3, "guest's moment, μB": 0.22, "relaxation volume, Å³": 11.6, "those distances in the perfect crystal, Å": {"N": [2.23, 2.23, 2.23, 2.23, 2.23, 2.23], "Ta": [2.88, 2.88]}, "guest's distance from the site, Å": 0.0, "largest move of a host atom, Å": 0.16, "strain energy of the fixed cell, eV": 0.11, "atoms around the guest (x y z from it, Å)": "N 1.58 -0.91 1.55; N 1.58 -0.91 -1.55; N -1.58 -0.91 -1.55; N -1.58 -0.91 1.55; N 0.00 1.82 1.55; N 0.00 1.82 -1.55; Ta 0.00 0.00 2.92; Ta 0.00 0.00 -2.92; Ta 1.51 -2.59 0.00; Ta -1.51 -2.59 0.00; Ta 3.00 0.00 0.00; Ta -3.00 0.00 0.00; Ta -1.49 2.60 0.00; Ta 1.49 2.60 0.00"}}}, "compared": {"Ta-rich": {"each route's highest saddle over the guest on its lowest site, eV": {"by Ta vacancies": {"r²SCAN": 6.06, "PBEsol": 6.12, "RPBE": 5.27, "optB86b-vdW": 6.02}}}, "N-rich": {"each route's highest saddle over the guest on its lowest site, or in a pair with a vacancy where that lies lower, eV": {"by Ta vacancies": {"r²SCAN": 4.33, "PBEsol": 4.43, "RPBE": 4.14, "optB86b-vdW": 4.28}}, "such a pair's depth under the lowest site, with its vacancy paid for and with no clusters, eV": {"on Ta sites": {"r²SCAN": 0.92, "PBEsol": 0.98, "RPBE": 0.76, "optB86b-vdW": 0.93}}}}, "notes_on_the_results": {"doubts": ["The final run for the guest on the Ta site fell 0.11 eV into another electronic or magnetic state, and the atoms weren't relaxed again.", "In r²SCAN the guest and a vacancy on the Ta sites still attract by 0.24 eV when 5.09 Å apart. If that comes from the cell's size, that site's solution, binding and activation energies are off by up to as much.", "The route by Ta vacancies has doubts, which its own record lists."]}, "run_times": ["r²SCAN relaxation of the perfect supercell, in our DFT code (128 atoms): 56 s on 16 vCPUs (AMD EPYC).", "r²SCAN single points at the full cutoff, on the fine mesh with a search for lower electronic states, and on the coarse mesh, in our DFT code (128 atoms): 532 s on 16 vCPUs (AMD EPYC).", "single points in PBEsol, RPBE, optB86b-vdW, in our DFT code (128 atoms): 117 s on 8 vCPUs (AMD EPYC).", "relaxations of a reference crystal or molecule in each functional, in our DFT code, 8 runs (1 to 4 atoms): 5 to 32 s each on 8 vCPUs (AMD EPYC).", "a search for single sites' forms with the learned potential PET-OMat-S 1.0, which only proposes structures (128 atoms): 67 s on 4 vCPUs (AMD EPYC).", "r²SCAN relaxations of one site, in our DFT code (128 atoms): 97 s on 8 vCPUs (AMD EPYC 9755).", "r²SCAN single points at the full cutoff, on the fine mesh with a search for lower electronic states, and on the coarse mesh, in our DFT code (128 atoms): 73 s on one H100.", "single points in PBEsol, RPBE, optB86b-vdW, in our DFT code (128 atoms): 39 s on one H100."]}